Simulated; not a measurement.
{"formula": "LaAu2As2", "space_group": "Cmcm", "property": "Mössbauer parameters", "of": {"nucleus": "197Au"}, "method": {"name": "r²SCAN", "program": "dft", "known_error": "Those of linear gold(I) were 11 to 38% too small, and those of square-planar gold(III) up to 1.9 mm/s off, most of all where the measured one is near zero."}, "notes": ["Spin–orbit coupling is left out, which can move the gradients at and beside Au. In our tests it moved some heavy elements' by next to nothing, and Bi's in Bi₂Se₃ by over half.", "Where the asymmetry is near 1, the signs and Vzz's axis say little."], "structure": {"cell": {"a": 4.152, "b": 25.141, "c": 4.123}, "sites": [["La", "4c", 0, 0.154, 0.25], ["Au", "4c", 0, 0.5403, 0.25], ["Au", "4c", 0, 0.9562, 0.25], ["As", "4c", 0, 0.3874, 0.25], ["As", "4c", 0, 0.7502, 0.25]], "relaxed_in": "r²SCAN", "starting_structure": "a calculated one from the Alexandria database"}, "values": {"sites": {"Au1": {"isomer_shift_mm_per_s": null, "quadrupole_splitting_mm_per_s": -0.53, "Vzz_1e21_V_per_m2": -4.56, "asymmetry": 0.8, "Vzz_axis": "along c"}, "Au2": {"isomer_shift_mm_per_s": null, "quadrupole_splitting_mm_per_s": 0.89, "Vzz_1e21_V_per_m2": 7.38, "asymmetry": 0.91, "Vzz_axis": "along c"}}}, "ground_state": {"method": "r²SCAN", "program": "dft", "energy_above_hull_meV_per_atom": 41, "magnetic_order": "none"}, "notes_on_the_results": {"notes": ["The parameters are for atoms at rest. Velocities are for the γ ray of 77.3 keV. The splitting has the sign of eQVzz, for the ground level's tabulated quadrupole moment Q of +547 mb (Stone, IAEA, INDC(NDS)-0833, 2021). A site's number counts its element's sites in the structure's order.", "At Au1 the isomer shift comes out as −0.57 mm/s.", "At Au2 the isomer shift comes out as −0.43 mm/s.", "By Löwdin's projections in the DFT code, Au1's d orbitals hold 9.71 electrons, and dxy + dx²−y² − (dxz + dyz)/2 − dz² is +0.02, with z along the axis of Vzz; Au2's d orbitals hold 9.72 electrons, and dxy + dx²−y² − (dxz + dyz)/2 − dz² is −0.05, with z along the axis of Vzz. These counts move charge from anions to cations, so they compare only between sites with like neighbours, and to about 0.03 electron. A positive imbalance makes Vzz more positive, but uneven p orbitals, which aren't counted, often outweigh it.", "The isomer shift is against a source in Pt, from the density at the nucleus by a straight line that is fitted to the measured shifts of 12 sites. It misses those by nearly a fifth of their range, so the shift isn't given as a value."]}, "run_times": {"this_property": ["r²SCAN single point with electric field gradients (10 atoms, 1,920 k-points): 1.8 min on 16 vCPUs (Intel Xeon).", "r²SCAN single point with electric field gradients on a coarser k-mesh as a check (10 atoms, 864 k-points): 81 s on 4 vCPUs (Intel Xeon).", "r²SCAN single point (10 atoms, 384 k-points): 55 s on 4 vCPUs (Intel Xeon).", "Together these used 38 vCPU-minutes."]}}